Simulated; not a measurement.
{"formula": "CsAuI3", "space_group": "I4/mmm", "property": "relaxed structure and ground state", "method": {"name": "optB88-vdW", "program": "VASP 6.6.1", "in_general": "The crystal is relaxed with density functional theory in VASP, a plane-wave PAW code, using optB88-vdW, a nonlocal van der Waals functional, with spin. DFT starts from a learned potential's guess (PET-MAD or PET-OMat) where that lies near the starting structure, and from the starting structure too where the guess goes far. A few collinear magnetic orders are tried wherever a moment survives, and the relaxation keeps the starting symmetry unless such an order lowers it. All this is at 0 K, for perfectly ordered crystals, without zero-point energy, spin–orbit coupling or a Hubbard U. VASP gives the energies, forces and stresses, and our own optimiser moves the atoms and the cell, with the stress corrected for the finite cutoff.", "caveats": ["Spin–orbit coupling, which is left out, may narrow or close this gap. In our tests on 207 iodides, pooled over methods from PBE and r²SCAN to hybrids and G₀W₀, it took 0.2 eV off the gap in the median, and up to 0.5."]}, "values": {"volume_Å3_per_atom": 41.34, "density_g_per_cm3": 5.71, "formation_energy_eV_per_atom": -0.758, "band_gap_eV": 0.4, "least_direct_gap_eV": 0.43, "magnetic_order": "none"}, "structure": {"cell": {"a": 8.283, "c": 12.05}, "sites": [["Cs", "4d", 0, 0.5, 0.25], ["Au", "2a", 0, 0, 0], ["Au", "2b", 0, 0, 0.5], ["I", "4e", 0, 0, 0.22], ["I", "8h", 0.2678, 0.2678, 0]], "relaxed_in": "optB88-vdW", "starting_structure": "a measured one from the Crystallography Open Database", "before_relaxation": {"space_group": "I4/mmm", "cell": {"a": 8.284, "c": 12.092}, "sites": [["Cs", "4d", 0, 0.5, 0.25], ["Au", "2a", 0, 0, 0], ["Au", "2b", 0, 0, 0.5], ["I", "4e", 0, 0, 0.2139], ["I", "8h", 0.2742, 0.2742, 0]]}}, "measured": ["Measured at 297 K: a = 8.284 Å and c = 12.092 Å (Matsushita et al., Acta Crystallographica C, 1997; COD 2006239). The relaxed volume is 0.4% smaller. In the measured cell, the relaxed fractional coordinates put every atom within 0.08 Å of its measured place."], "notes_on_the_results": {"notes": ["Relaxed CsAuI₃: space group I4/mmm, 10 atoms in the primitive cell, 41.34 Å³ per atom, 5.71 g/cm³", "Neighbours: Cs has 12 I (4 at 4.16 and 8 at 4.21 Å) [CsI₁₂ cuboctahedron]. Au1 has 6 I (2 at 2.65 and 4 at 3.14 Å, the nearest two 180° apart). Au2 has 6 I (4 at 2.72 and 2 at 3.37 Å) [AuI₄ square]. I1 has 2 Au at 2.65 and 3.37 Å (180° apart) and 4 Cs at 4.16 Å. I2 has 2 Au at 2.72 and 3.14 Å (180° apart) and 4 Cs at 4.21 Å.", "Formation energy: −0.758 eV per atom, from bcc Cs (space group Im-3m), fcc Au (space group Fm-3m) and solid I₂ (space group Cmce).", "Magnetism: no moments survive from a start with parallel spins.", "Band gap (optB88-vdW): 0.40 eV, indirect, from a point near k = (0.41, 0, 0.03) to a point near k = (0.49, 0, 0.01). At their nearest, the two edges' k-points lie 0.06 Å⁻¹ apart. The least direct gap is 0.43 eV, at a point near k = (0.46, 0, 0.04). Spin–orbit coupling, which is left out, may narrow or close this gap. In our tests on 207 iodides, pooled over methods from PBE and r²SCAN to hybrids and G₀W₀, it took 0.2 eV off the gap in the median, and up to 0.5. Here k is in the reciprocal axes of the conventional cell."]}, "run_times": {"this_calculation": ["VASP, optB88-vdW single point, 2 runs (10 atoms): 40 s (16 k-points, spin-polarised, light settings) and 80 s (4×4×4 k-mesh) on 16 vCPUs (AMD EPYC).", "The learned potential PET-OMat, finite-difference Hessian to precondition DFT's relaxation, 2 runs (10 atoms): 8 to 9 s each on 4 vCPUs (Intel Xeon).", "VASP, optB88-vdW relaxation, 2 runs (10 atoms): 3.2 min (3×3×3 k-mesh, 4 steps) and 3.6 min (75 k-points, 3 steps) on 16 vCPUs.", "VASP, optB88-vdW single point with band energies (10 atoms, 75 k-points, bands at 149 k-points): 5.9 min on 16 vCPUs (AMD EPYC).", "Together these used 4.0 vCPU-hours."]}}